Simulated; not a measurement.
{"formula": "CdGaSbTe", "space_group": "R3m", "property": "relaxed structure and formation energy", "method": {"name": "r²SCAN+rVV10", "program": "dft", "known_error": "On compounds with a large volume per atom in our tests, it missed measured formation enthalpies by 0.06 eV per atom and volumes by 1.7% on average. Its competing phases and elements may have used any of our builds. Put on one zero, their energies agreed within 0.13 meV per atom in nine of ten, but about one magnetic run in fifty ended in another state."}, "notes": ["A learned potential took the relaxation's first steps, and DFT finished it. No distortion of lower symmetry was looked for, except any that an order of spins or orbitals brings, so the crystal may be unstable against one.", "The values with spin–orbit coupling rest on a further run, with no atom moved. All the others leave it out.", "The hull is built from a list of measured and predicted phases of these elements, in the same method. Most of those were relaxed by a learned potential and then loosely by DFT, which in a few left the potential's cell as it was.", "Our list of phases has no other structure of this formula, so none was compared.", "Its two gaps alone don't show whether spin–orbit coupling has inverted the bands.", "Without spin–orbit coupling, a narrow gap in r²SCAN+rVV10 of a compound of Sb, Te, Hg or Tl can be too wide as well as too narrow.", "With spin–orbit coupling a gap in r²SCAN+rVV10 is usually too narrow, unless the bands are inverted, so it needn't be nearer the real one than the gap without."], "caution": "Some of these results are doubtful; see the notes after them.", "structure": {"cell": {"a": 4.419, "c": 22.231}, "sites": [["Cd", "3a", 0, 0, 0], ["Ga", "3a", 0, 0, 0.4945], ["Sb", "3a", 0, 0, 0.1249], ["Te", "3a", 0, 0, 0.6143]], "relaxed_in": "r²SCAN+rVV10", "before_relaxation": {"source": "a calculated one, made by putting other elements into a structure from the Materials Project or the Crystallography Open Database and relaxing it with the learned potential PET-OMat", "space_group": "R3m", "cell": {"a": 4.52, "c": 22.463}, "sites": [["Cd", "3a", 0, 0, 0], ["Ga", "3a", 0, 0, 0.4951], ["Sb", "3a", 0, 0, 0.1258], ["Te", "3a", 0, 0, 0.6157]]}}, "values": {"formation_energy_eV_per_atom": -0.32, "energy_above_hull_meV_per_atom": 42, "cohesive_energy_eV_per_atom": 2.73, "band_gap_eV": 0.33, "gap_is_direct": true, "least_direct_gap_eV": 0.33, "density_g_per_cm3": 5.72, "volume_Å3_per_atom": 31.33, "magnetic_order": "none", "formation_energy_with_spin_orbit_eV_per_atom": -0.315, "band_gap_with_spin_orbit_eV": 0.09, "least_direct_gap_with_spin_orbit_eV": 0.09, "dimensions_of_bonding": 3, "is_polar": true, "nearest_neighbours_Å": {"Ga–Te": 2.66, "Ga–Sb": 2.68, "Cd–Sb": 2.78}, "neighbours": {"Cd": "1 Sb at 2.78 Å and 3 Te at 2.80 Å [CdSbTe₃ tetrahedron, angles 104 to 115°]", "Ga": "1 Te at 2.66 Å and 3 Sb at 2.68 Å [GaTeSb₃ tetrahedron]", "Sb": "3 Ga at 2.68 Å and 1 Cd at 2.78 Å", "Te": "1 Ga at 2.66 Å and 3 Cd at 2.80 Å [TeGaCd₃ tetrahedron, angles 104 to 115°]"}, "lowest_mixture_of_other_formulas": [{"formula": "CdTe", "space_group": "F-43m", "share_of_atoms": 0.5, "formation_energy_eV_per_atom": -0.517, "structure_is_from": "the Materials Project"}, {"formula": "GaSb", "space_group": "F-43m", "share_of_atoms": 0.5, "formation_energy_eV_per_atom": -0.206, "structure_is_from": "the Materials Project"}], "energy_above_that_mixture_meV_per_atom": 42}, "notes_on_the_results": {"notes": ["With a gap as narrow as this crystal's, r²SCAN+rVV10 can put the wrong valley lowest, as it does in Ge.", "Through its 3 Te, Cd shares corners with 6 Cd (Cd–Te–Cd 104°). That count leaves out Ga and Sb.", "The formation energy is relative to hcp Cd, α-Ga, rhombohedral Sb and trigonal Te.", "No moments survive from a start with parallel spins.", "The band gap is direct, at Γ."]}, "run_times": {"relaxation_and_ground_state": ["The learned potential PET-MAD, first guess at the structure, which DFT may not use (4 atoms): 15 s on 4 vCPUs (AMD EPYC).", "r²SCAN+rVV10 single point, 6 runs (4 atoms): from 4 s (108 k-points, light settings) to 10 s (392 k-points) on 4 vCPUs (AMD EPYC), summing to 45 s.", "r²SCAN+rVV10 relaxation (4 atoms, 196 k-points, 6 steps): 16 s on 4 vCPUs (AMD EPYC).", "r²SCAN+rVV10 single point with band energies, 3 runs (4 atoms, 196 k-points): from 7 s (bands at 3 k-points) to 13 s (bands at 98 k-points) on 4 vCPUs (AMD EPYC), summing to 27 s.", "r²SCAN+rVV10+SOC single point with band energies (4 atoms, 108 k-points, bands at 8 k-points): 12 s on 4 vCPUs (AMD EPYC).", "r²SCAN+rVV10+SOC single point with band energies (4 atoms, 108 k-points, with a search for the band edges over many further k-points): 5 s on 16 vCPUs (AMD EPYC).", "Together these used 9.0 vCPU-minutes."]}}